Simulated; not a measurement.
{"material": "Mg₀.₃₇₅Cd₀.₁₈₇₅Zn₀.₄₃₇₅O/ZnO on ZnO(10−10)", "family": "junctions of wurtzite nitrides and oxides", "design": {"substrate": "ZnO", "face": "10-10", "first": "Mg0.375Cd0.1875Zn0.4375O", "second": "ZnO"}, "junction": "Mg₀.₃₇₅Cd₀.₁₈₇₅Zn₀.₄₃₇₅O/ZnO on ZnO(10−10)", "substrate": "ZnO", "face": "10-10", "method": "VASP. Each layer is strained to the substrate's lattice and relaxed in r²SCAN+rVV10. Its band edges are HSE06's, plus the shift that spin–orbit coupling gives the valence edge in r²SCAN. A superlattice of the two, relaxed in r²SCAN, lines them up. An alloy's conduction edge is the centre of its lowest unfolded valley.", "check_against_measurements": {"summary": "Against ten measured wurtzite junctions, all with GaN or ZnO as one side, changes in the barrier for holes were worse than predicting none. That comes from ScAlN on GaN, which missed a second-hand value (Jin et al., 2020, as quoted by Lonergan et al., 2026) by 0.79 eV. Our DFT code gives the same barrier within 0.01, and the cause is unchecked. Scandium was left out of these rules after that was seen. The other nine missed by 0.07 on average, where their measured barriers average only 0.11 and none is over 0.25, so they miss the bar too. Of four barriers for electrons, two came out at about half the measured value, and one at over twice it. Larger barriers are unchecked, and the gaps weren't scored.", "properties": {"barrier for electrons": {"bar": "missed, with only four measured junctions against the six needed, which were 0.18 eV off on barriers that average 0.33", "least_change_taken_as_resolved": "0.35 eV"}, "barrier for holes": {"bar": "missed, with an error in a change of 0.25 eV, or 0.09 without one junction with scandium, where predicting no change has 0.17 and the bar is half of that", "least_change_taken_as_resolved": "0.35 eV"}}, "failed": {"barrier for holes, counting one junction with scandium, which was then left out of the family": "an error in a change of 0.25 eV, against a bar of 0.09 and 0.17 for predicting no change"}}, "limits": "The atoms are at rest and the interfaces abrupt. Each layer is taken as coherent and uniform, whether or not it could be grown so. This method's gaps are mostly too small, by up to about 0.3 eV in cubic III–V compounds, 0.5 in cubic II–VI ones and 0.9 in ZnO, so it can close a narrow gap that is really open. An alloy's small cell can split its top valence bands without any strain, which lifts its valence edge. The small cell also mixes the valleys, so the conduction edge can lie 0.3 eV above the cell's lowest level, and is then uncertain by about 0.1.", "definition": "A barrier is the step in energy that a carrier meets in passing from the first layer into the second, as the mean of the superlattice's two interfaces. For electrons it is the second layer's conduction edge less the first's, and for holes the first layer's valence edge less the second's.", "barriers_eV": {"HSE06": {"electrons": -0.056, "holes": -0.172}, "HSE06 with spin–orbit coupling": {"electrons": -0.056, "holes": -0.188}}, "alignment_as_calculated": "of type I, with both carriers in the second layer, though its smaller barrier is near enough to zero for the method's error to change the type", "first_layer": {"material": "Mg0.375Cd0.1875Zn0.4375O", "cell": "one special quasirandom structure of 32 atoms", "unstrained_a_by_Vegards_law_A": 3.299, "mean_strain_in_plane_percent": -2.11, "strain_along_growth_axis_percent": 2.61, "mean_tensile_stress_in_plane_GPa": -2.6, "mean_bond_lengths_A": {"Cd–O": 2.158, "Mg–O": 1.964, "Zn–O": 1.98}, "band_gap_eV": {"HSE06": 2.718, "HSE06 with spin–orbit coupling": 2.715}, "HSE06_valleys_above_conduction_edge_eV": {"Γ": [0.0], "U": [4.39, 4.54, 4.53], "M": [4.72, 4.93, 4.9], "K": [5.97]}, "r2SCAN_splitting_of_top_two_valence_bands_by_strain_and_the_cells_low_symmetry_eV": 0.149, "structure_before_relaxing": {"cell_A": [[10.428, 0.0, 0.0], [0.0, 6.456, 0.0], [0.0, -3.228, 5.788]], "symbols": ["Mg", "O", "Zn", "O", "Mg", "O", "Zn", "O", "Mg", "O", "Cd", "O", "Cd", "O", "Mg", "O", "Mg", "O", "Zn", "O", "Mg", "O", "Cd", "O", "Zn", "O", "Zn", "O", "Zn", "O", "Zn", "O"], "positions_A": [[1.304, 0.0, 1.929], [3.259, 0.0, 1.929], [3.91, 1.614, 0.965], [0.652, 1.614, 0.965], [1.304, -1.614, 4.823], [3.259, -1.614, 4.823], [3.91, 0.0, 3.858], [0.652, 0.0, 3.858], [1.304, 3.228, 1.929], [3.259, 3.228, 1.929], [3.91, 4.842, 0.965], [0.652, 4.842, 0.965], [1.304, 1.614, 4.823], [3.259, 1.614, 4.823], [3.91, 3.228, 3.858], [0.652, 3.228, 3.858], [6.518, 0.0, 1.929], [8.473, 0.0, 1.929], [9.124, 1.614, 0.965], [5.866, 1.614, 0.965], [6.518, -1.614, 4.823], [8.473, -1.614, 4.823], [9.124, 0.0, 3.858], [5.866, 0.0, 3.858], [6.518, 3.228, 1.929], [8.473, 3.228, 1.929], [9.124, 4.842, 0.965], [5.866, 4.842, 0.965], [6.518, 1.614, 4.823], [8.473, 1.614, 4.823], [9.124, 3.228, 3.858], [5.866, 3.228, 3.858]]}, "structure_after_relaxing": {"cell_A": [[10.428, 0.0, 0.0], [0.0, 6.456, 0.0], [0.0, -3.228, 5.863]], "symbols": ["Mg", "O", "Zn", "O", "Mg", "O", "Zn", "O", "Mg", "O", "Cd", "O", "Cd", "O", "Mg", "O", "Mg", "O", "Zn", "O", "Mg", "O", "Cd", "O", "Zn", "O", "Zn", "O", "Zn", "O", "Zn", "O"], "positions_A": [[1.283, 0.046, 1.97], [3.249, 0.081, 2.02], [3.861, 1.628, 0.968], [0.695, 1.628, 0.936], [1.334, -1.608, 4.919], [3.334, -1.662, 4.899], [3.931, -0.053, 3.861], [0.814, -0.106, 3.832], [1.176, 3.227, 2.001], [3.139, 3.094, 2.068], [3.935, 4.768, 0.972], [0.602, 4.874, 1.14], [1.256, 1.658, 4.96], [3.441, 1.593, 4.755], [3.932, 3.211, 3.847], [0.598, 3.385, 3.855], [6.476, 0.037, 1.943], [8.418, 0.051, 1.832], [9.136, 1.621, 0.933], [5.842, 1.631, 0.961], [6.419, -1.629, 4.923], [8.364, -1.723, 5.01], [9.072, -0.037, 3.871], [5.944, -0.021, 3.86], [6.557, 3.192, 1.965], [8.543, 3.211, 1.99], [9.038, 4.86, 0.984], [6.109, 4.834, 0.948], [6.489, 1.624, 4.858], [8.474, 1.724, 4.974], [9.06, 3.263, 3.912], [5.898, 3.243, 3.846]]}}, "second_layer": {"material": "ZnO", "cell": "four atoms", "unstrained_a_by_Vegards_law_A": 3.228, "mean_strain_in_plane_percent": 0.0, "strain_along_growth_axis_percent": 0.02, "mean_tensile_stress_in_plane_GPa": 0.0, "mean_bond_lengths_A": {"Zn–O": 1.97}, "band_gap_eV": {"HSE06": 2.49, "HSE06 with spin–orbit coupling": 2.471}, "HSE06_valleys_above_conduction_edge_eV": {"Γ": [-0.0], "U": [4.82, 4.82, 4.82], "M": [5.34, 5.34, 5.34], "K": [6.86]}, "r2SCAN_splitting_of_top_two_valence_bands_eV": 0.036, "structure_before_relaxing": {"cell_A": [[5.214, 0.0, 0.0], [0.0, 3.228, 0.0], [0.0, -1.614, 2.796]], "symbols": ["Zn", "O", "Zn", "O"], "positions_A": [[1.304, 0.0, 1.864], [3.259, 0.0, 1.864], [3.91, 1.614, 0.932], [0.652, 1.614, 0.932]]}, "structure_after_relaxing": {"cell_A": [[5.214, 0.0, 0.0], [0.0, 3.228, 0.0], [0.0, -1.614, 2.796]], "symbols": ["Zn", "O", "Zn", "O"], "positions_A": [[1.293, 0.0, 1.864], [3.269, -0.0, 1.864], [3.9, 1.614, 0.932], [0.662, 1.614, 0.932]]}}, "superlattice_before_relaxing": {"cell_A": [[10.428, 0.0, 0.0], [0.0, 6.456, 0.0], [0.0, 0.0, 22.911]], "symbols": ["Mg", "O", "Zn", "O", "Mg", "O", "Zn", "O", "Mg", "O", "Cd", "O", "Cd", "O", "Mg", "O", "Mg", "O", "Zn", "O", "Mg", "O", "Cd", "O", "Zn", "O", "Zn", "O", "Zn", "O", "Zn", "O", "Mg", "O", "Zn", "O", "Mg", "O", "Zn", "O", "Mg", "O", "Cd", "O", "Cd", "O", "Mg", "O", "Mg", "O", "Zn", "O", "Mg", "O", "Cd", "O", "Zn", "O", "Zn", "O", "Zn", "O", "Zn", "O", "Zn", "O", "Zn", "O", "Zn", "O", "Zn", "O", "Zn", "O", "Zn", "O", "Zn", "O", "Zn", "O", "Zn", "O", "Zn", "O", "Zn", "O", "Zn", "O", "Zn", "O", "Zn", "O", "Zn", "O", "Zn", "O", "Zn", "O", "Zn", "O", "Zn", "O", "Zn", "O", "Zn", "O", "Zn", "O", "Zn", "O", "Zn", "O", "Zn", "O", "Zn", "O", "Zn", "O", "Zn", "O", "Zn", "O", "Zn", "O", "Zn", "O", "Zn", "O"], "positions_A": [[1.283, 0.046, 1.97], [3.249, 0.081, 2.02], [3.861, 1.628, 0.968], [0.695, 1.628, 0.936], [1.334, 4.848, 4.919], [3.334, 4.794, 4.899], [3.931, 6.403, 3.861], [0.814, 6.35, 3.832], [1.176, 3.227, 2.001], [3.139, 3.094, 2.068], [3.935, 4.768, 0.972], [0.602, 4.874, 1.14], [1.256, 1.658, 4.96], [3.441, 1.593, 4.755], [3.932, 3.211, 3.847], [0.598, 3.385, 3.855], [6.476, 0.037, 1.943], [8.418, 0.051, 1.832], [9.136, 1.621, 0.933], [5.842, 1.631, 0.961], [6.419, 4.827, 4.923], [8.364, 4.733, 5.01], [9.072, 6.419, 3.871], [5.944, 6.435, 3.86], [6.557, 3.192, 1.965], [8.543, 3.211, 1.99], [9.038, 4.86, 0.984], [6.109, 4.834, 0.948], [6.489, 1.624, 4.858], [8.474, 1.724, 4.974], [9.06, 3.263, 3.912], [5.898, 3.243, 3.846], [1.283, 3.274, 7.834], [3.249, 3.309, 7.884], [3.861, 4.856, 6.832], [0.695, 4.856, 6.799], [1.334, 1.62, 10.783], [3.334, 1.566, 10.763], [3.931, 3.175, 9.725], [0.814, 3.122, 9.695], [1.176, 6.455, 7.864], [3.139, 6.322, 7.932], [3.935, 1.54, 6.836], [0.602, 1.646, 7.003], [1.256, 4.886, 10.824], [3.441, 4.821, 10.619], [3.932, 6.439, 9.711], [0.598, 0.157, 9.719], [6.476, 3.265, 7.806], [8.418, 3.279, 7.695], [9.136, 4.849, 6.796], [5.842, 4.859, 6.824], [6.419, 1.599, 10.787], [8.364, 1.505, 10.874], [9.072, 3.191, 9.734], [5.944, 3.207, 9.723], [6.557, 6.42, 7.828], [8.543, 6.439, 7.854], [9.038, 1.632, 6.848], [6.109, 1.606, 6.811], [6.489, 4.852, 10.722], [8.474, 4.952, 10.837], [9.06, 0.035, 9.776], [5.898, 0.015, 9.71], [1.293, 0.0, 13.591], [3.269, -0.0, 13.591], [3.9, 1.614, 12.659], [0.662, 1.614, 12.659], [1.293, 4.842, 16.387], [3.269, 4.842, 16.387], [3.9, 6.456, 15.455], [0.662, -0.0, 15.455], [1.293, 3.228, 19.183], [3.269, 3.228, 19.183], [3.9, 4.842, 18.251], [0.662, 4.842, 18.251], [1.293, 1.614, 21.979], [3.269, 1.614, 21.979], [3.9, 3.228, 21.047], [0.662, 3.228, 21.047], [1.293, 3.228, 13.591], [3.269, 3.228, 13.591], [3.9, 4.842, 12.659], [0.662, 4.842, 12.659], [1.293, 1.614, 16.387], [3.269, 1.614, 16.387], [3.9, 3.228, 15.455], [0.662, 3.228, 15.455], [1.293, 0.0, 19.183], [3.269, -0.0, 19.183], [3.9, 1.614, 18.251], [0.662, 1.614, 18.251], [1.293, 4.842, 21.979], [3.269, 4.842, 21.979], [3.9, 6.456, 21.047], [0.662, -0.0, 21.047], [6.507, 0.0, 13.591], [8.483, -0.0, 13.591], [9.114, 1.614, 12.659], [5.876, 1.614, 12.659], [6.507, 4.842, 16.387], [8.483, 4.842, 16.387], [9.114, 6.456, 15.455], [5.876, -0.0, 15.455], [6.507, 3.228, 19.183], [8.483, 3.228, 19.183], [9.114, 4.842, 18.251], [5.876, 4.842, 18.251], [6.507, 1.614, 21.979], [8.483, 1.614, 21.979], [9.114, 3.228, 21.047], [5.876, 3.228, 21.047], [6.507, 3.228, 13.591], [8.483, 3.228, 13.591], [9.114, 4.842, 12.659], [5.876, 4.842, 12.659], [6.507, 1.614, 16.387], [8.483, 1.614, 16.387], [9.114, 3.228, 15.455], [5.876, 3.228, 15.455], [6.507, 0.0, 19.183], [8.483, -0.0, 19.183], [9.114, 1.614, 18.251], [5.876, 1.614, 18.251], [6.507, 4.842, 21.979], [8.483, 4.842, 21.979], [9.114, 6.456, 21.047], [5.876, -0.0, 21.047]]}, "superlattice_after_relaxing": {"cell_A": [[10.428, 0.0, 0.0], [0.0, 6.456, 0.0], [0.0, 0.0, 22.911]], "symbols": ["Mg", "O", "Zn", "O", "Mg", "O", "Zn", "O", "Mg", "O", "Cd", "O", "Cd", "O", "Mg", "O", "Mg", "O", "Zn", "O", "Mg", "O", "Cd", "O", "Zn", "O", "Zn", "O", "Zn", "O", "Zn", "O", "Mg", "O", "Zn", "O", "Mg", "O", "Zn", "O", "Mg", "O", "Cd", "O", "Cd", "O", "Mg", "O", "Mg", "O", "Zn", "O", "Mg", "O", "Cd", "O", "Zn", "O", "Zn", "O", "Zn", "O", "Zn", "O", "Zn", "O", "Zn", "O", "Zn", "O", "Zn", "O", "Zn", "O", "Zn", "O", "Zn", "O", "Zn", "O", "Zn", "O", "Zn", "O", "Zn", "O", "Zn", "O", "Zn", "O", "Zn", "O", "Zn", "O", "Zn", "O", "Zn", "O", "Zn", "O", "Zn", "O", "Zn", "O", "Zn", "O", "Zn", "O", "Zn", "O", "Zn", "O", "Zn", "O", "Zn", "O", "Zn", "O", "Zn", "O", "Zn", "O", "Zn", "O", "Zn", "O", "Zn", "O"], "positions_A": [[1.314, 0.008, 1.918], [3.27, 0.077, 2.042], [3.891, 1.643, 1.041], [0.672, 1.621, 1.012], [1.343, 4.845, 4.896], [3.335, 4.81, 4.91], [3.946, 6.419, 3.882], [0.816, 6.321, 3.777], [1.207, 3.244, 1.967], [3.159, 3.124, 2.102], [3.895, 4.78, 0.921], [0.698, 4.856, 0.971], [1.257, 1.641, 4.9], [3.45, 1.607, 4.784], [3.944, 3.229, 3.877], [0.614, 3.395, 3.819], [6.491, 0.03, 1.959], [8.431, 0.026, 1.767], [9.127, 1.653, 0.947], [5.874, 1.646, 1.032], [6.438, 4.848, 4.925], [8.377, 4.752, 4.995], [9.076, 6.426, 3.827], [5.965, 6.448, 3.868], [6.566, 3.224, 2.011], [8.553, 3.243, 1.996], [9.124, 4.843, 0.95], [6.065, 4.84, 1.009], [6.498, 1.638, 4.868], [8.491, 1.723, 4.958], [9.08, 3.273, 3.916], [5.903, 3.261, 3.881], [1.288, 3.268, 7.809], [3.249, 3.334, 7.907], [3.874, 4.862, 6.834], [0.704, 4.848, 6.771], [1.331, 1.606, 10.715], [3.311, 1.562, 10.687], [3.937, 3.203, 9.75], [0.81, 3.135, 9.67], [1.178, 6.439, 7.837], [3.136, 6.305, 7.952], [3.924, 1.547, 6.876], [0.633, 1.635, 6.967], [1.324, 4.876, 10.82], [3.515, 4.827, 10.762], [3.932, 6.413, 9.726], [0.603, 0.117, 9.692], [6.495, 3.274, 7.785], [8.438, 3.283, 7.691], [9.146, 4.858, 6.783], [5.855, 4.862, 6.811], [6.446, 1.593, 10.709], [8.38, 1.498, 10.846], [9.07, 3.226, 9.75], [5.95, 3.209, 9.688], [6.563, 6.428, 7.804], [8.551, 6.448, 7.833], [9.062, 1.641, 6.835], [6.102, 1.62, 6.809], [6.434, 4.863, 10.7], [8.415, 4.979, 10.84], [9.066, 0.026, 9.756], [5.887, 0.019, 9.667], [1.273, 0.029, 13.63], [3.254, -0.016, 13.555], [3.874, 1.595, 12.591], [0.686, 1.608, 12.582], [1.285, 4.827, 16.405], [3.264, 4.823, 16.37], [3.889, 6.435, 15.425], [0.658, 0.002, 15.494], [1.293, 3.226, 19.204], [3.268, 3.208, 19.154], [3.893, 4.84, 18.241], [0.66, 4.844, 18.277], [1.291, 1.63, 22.048], [3.284, 1.624, 22.058], [3.892, 3.199, 21.016], [0.654, 3.211, 21.066], [1.269, 3.191, 13.625], [3.252, 3.203, 13.556], [3.948, 4.817, 12.668], [0.567, 4.839, 12.84], [1.292, 1.603, 16.431], [3.267, 1.596, 16.36], [3.892, 3.209, 15.425], [0.651, 3.202, 15.49], [1.291, 0.002, 19.218], [3.268, 0.009, 19.167], [3.905, 1.604, 18.217], [0.651, 1.611, 18.284], [1.223, 4.853, 21.986], [3.187, 4.846, 21.8], [3.897, 6.494, 21.031], [0.646, 0.041, 21.077], [6.494, 0.023, 13.564], [8.462, 0.027, 13.647], [9.119, 1.589, 12.652], [5.847, 1.608, 12.581], [6.498, 4.828, 16.379], [8.474, 4.825, 16.407], [9.11, 6.447, 15.49], [5.863, -0.013, 15.436], [6.495, 3.226, 19.198], [8.468, 3.227, 19.19], [9.109, 4.845, 18.272], [5.871, 4.844, 18.256], [6.478, 1.636, 22.058], [8.458, 1.642, 22.011], [9.11, 3.22, 21.041], [5.869, 3.238, 21.077], [6.499, 3.196, 13.558], [8.473, 3.199, 13.595], [9.026, 4.863, 12.695], [5.92, 4.838, 12.62], [6.498, 1.598, 16.381], [8.47, 1.606, 16.414], [9.101, 3.211, 15.464], [5.869, 3.213, 15.431], [6.497, -0.004, 19.217], [8.473, -0.003, 19.215], [9.104, 1.608, 18.273], [5.878, 1.607, 18.258], [6.546, 4.842, 22.012], [8.521, 4.835, 21.989], [9.099, 6.484, 21.082], [5.876, 0.01, 21.099]]}, "run_times": ["r²SCAN+rVV10 relaxation of a strained layer in VASP, 2 runs (4 to 32 atoms): 126 to 2,161 s each on 16 vCPUs (AMD EPYC).", "r²SCAN and HSE06 levels of a strained layer in VASP, 2 runs (4 to 32 atoms): 204 to 4,159 s each on 16 vCPUs (AMD EPYC).", "r²SCAN levels of a strained layer, without and with spin–orbit coupling, in VASP, 2 runs (4 to 32 atoms): 68 to 1,430 s each on 16 vCPUs (AMD EPYC).", "r²SCAN relaxation of the superlattice in VASP (128 atoms): 2,706 s on 60 vCPUs (AMD EPYC)."]}